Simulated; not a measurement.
{"formula": "Ba3CoO4", "space_group": "C2/c", "property": "relaxed structure and formation energy", "method": {"name": "r²SCAN+U (U = 2.3 eV on Co)", "program": "dft", "known_error": "On oxides and halides with a U in our tests, it missed measured formation enthalpies by 0.03 eV per atom and volumes by 1% on average. Its competing phases and elements may have used any of our builds. Put on one zero, their energies agreed within 0.13 meV per atom in nine of ten, but about one magnetic run in fifty ended in another state."}, "notes": ["The hull is built from a list of measured and predicted phases of these elements, in the same method. Most of those were relaxed by a learned potential and then loosely by DFT, which in a few left the potential's cell as it was.", "The energies of the metals with a U, and of O₂, F₂ and Cl₂, each have a shift that is fitted to measured formation enthalpies.", "A label such as Ba1 counts that element's sites, in the structure's order.", "The formation energy is relative to bcc Ba, Co's fitted energy and O₂'s fitted energy.", "In our tests on oxides, the gap in r²SCAN with a U missed measured ones by 0.5 eV on average, and was about as often too wide as too narrow.", "r²SCAN+U can choose the wrong magnetic order, or give one to a crystal that really has none.", "With a U, an order of the d orbitals can distort a crystal far more than it really does."], "caution": "Some of these results are doubtful; see the notes after them.", "values": {"formation_energy_eV_per_atom": -2.47, "energy_above_hull_meV_per_atom": 17, "band_gap_eV": 2.52, "gap_is_direct": false, "least_direct_gap_eV": 2.58, "density_g_per_cm3": 5.96, "volume_Å3_per_atom": 18.64, "magnetic_order": "ferromagnetic", "kind_of_order_is_decided_in_this_method": false, "net_moment_μB_per_formula_unit": 3.0, "dimensions_of_bonding": 3, "is_polar": false, "nearest_neighbours_Å": {"Co–O": 1.82, "Ba–O": 2.72}, "neighbours": {"Ba1": "7 O at 2.73 to 2.91 Å", "Ba2": "7 O at 2.72 to 2.91 Å", "Co": "3 O (2 at 1.82 and 1 at 1.91 Å) [CoO₃ trigonal plane]", "O1": "6 Ba (2 at 2.72, 2 at 2.74 and 2 at 2.78 Å)", "O2": "1 Co at 1.91 Å and 5 Ba (1 at 2.73 and 4 at 2.83 Å)", "O3": "1 Co at 1.82 Å and 5 Ba at 2.77 to 2.91 Å"}, "shortest_distances_of_other_pairs_Å": {"Ba–Co": 3.22, "Ba–Ba": 3.63}, "lowest_mixture_of_other_formulas": [{"formula": "Ba2CoO3", "space_group": "C2/c", "share_of_atoms": 0.75, "formation_energy_eV_per_atom": -2.372, "structure_is_by_analogy": true}, {"formula": "BaO", "space_group": "Fm-3m", "share_of_atoms": 0.25, "formation_energy_eV_per_atom": -2.833, "structure_is_from": "the Materials Project"}], "energy_above_that_mixture_meV_per_atom": 17}, "structure": {"cell": {"a": 11.942, "b": 7.858, "c": 7.214, "beta": 118.21}, "sites": [["Ba", "4e", 0, 0.6681, 0.25], ["Ba", "8f", 0.2055, 0.0378, 0.6635], ["Co", "4e", 0, 0.2578, 0.25], ["O", "4c", 0.25, 0.25, 0], ["O", "4e", 0, 0.0153, 0.25], ["O", "8f", 0.1181, 0.3615, 0.4889]], "relaxed_in": "r²SCAN+U (U = 2.3 eV on Co)", "before_relaxation": {"source": "a guess, made by putting other elements into another crystal's structure, and relaxing or resizing it with learned potentials", "space_group": "R-3c", "cell": {"a": 7.819, "c": 16.72}, "sites": [["Ba", "18e", 0.4164, 0, 0.25], ["Co", "6a", 0, 0, 0.25], ["O", "6b", 0, 0, 0], ["O", "18e", 0.7668, 0, 0.25]]}}, "notes_on_the_results": {"notes": ["A learned potential took the relaxation's first steps, and DFT finished it. Its relaxation looked for no distortion of lower symmetry, except any that an order of spins or orbitals brings. A separate calculation of its harmonic phonons, in the same method, gave an imaginary mode. That may mean that the crystal would distort at 0 K, but in a metal or a magnet it can also be only an error of that calculation. These values are for the structure as given.", "The crystal's relaxation began in space group R-3c with 16 atoms in the primitive cell, and didn't keep that symmetry.", "Through its 7 O, each Ba shares faces with 4 Ba, edges with 6 Ba and 1 Co, and corners with 6 Ba and 3 Co. Through its 3 O, Co shares edges with 3 Ba, and corners with 9 Ba.", "No other structure of this formula was found to lie lower.", "The magnetic order is undecided, since the lowest states are too close to rank with confidence.", "The gap depends on the order: in r²SCAN+U and on the same k-points, another state, with opposed spins and no net moment, has a gap that is 0.09 eV wider.", "Occupations of the d shells' natural orbitals, out of 1 for each spin, with U = 2.3 eV on Co: Co, majority 1.00 × 2, 0.99 × 2, 0.95 and minority 0.99, 0.88, 0.24, 0.20, 0.10.", "The electrons with a U may settle in several states, and this is the lowest that a search found in this cell. The orbitals with a U have less symmetry than the starting structure, and the atoms were free to follow.", "The band gap is indirect, from a point near k = (0, 0.73, 0) to a point near k = (0.6, 0, −0.32). Both edges of the gap belong to the minority spin. The least direct gap within one spin lies at the zone-boundary point k = (1, 0, 0). Here k is in the reciprocal axes of the conventional cell."]}, "run_times": {"relaxation_and_ground_state": ["The learned potential PET-OMat, first guess at the structure, which DFT may not use (16 atoms): 10 s on 4 vCPUs (AMD EPYC).", "r²SCAN+U single point, 2 runs (16 atoms): 11 s (36 k-points, light settings) and 31 s (50 k-points, spin-polarised) on 4 vCPUs (AMD EPYC).", "r²SCAN+U search for the lowest filling of the orbitals, 3 runs (16 atoms, 2×2×2 k-mesh, spin-polarised, light settings): 12 s to 2.6 min each on 4 vCPUs (AMD EPYC), summing to 3.5 min.", "r²SCAN+U single point, 11 runs (16 atoms, spin-polarised): from 14 s (24 k-points, light settings) to 26 s (50 k-points) on 4 vCPUs (AMD EPYC), summing to 3.6 min.", "r²SCAN+U single point, 10 runs (spin-polarised): from 14 s (32 atoms, 24 k-points, light settings) to 33 s (32 atoms, 72 k-points) on 16 vCPUs, summing to 3.2 min.", "r²SCAN+U relaxation, 6 runs (spin-polarised): from 11 s (16 atoms, 36 k-points, 3 steps) to 53 s (32 atoms, 72 k-points, 2 steps) on 16 vCPUs, summing to 2.8 min.", "r²SCAN+U single point with band energies, 3 runs (16 atoms, 144 k-points, spin-polarised): from 19 s (bands at 15 k-points) to 30 s (bands at 77 k-points) on 16 vCPUs (AMD EPYC), summing to 71 s.", "Together these used 2.5 vCPU-hours."]}}